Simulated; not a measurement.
{"formula": "C15H12O4", "space_group": "P2_1", "property": "spin–orbit splittings at the band edges", "method": {"name": "r²SCAN with spin–orbit coupling", "program": "dft", "known_error": "In our tests on 11 semiconductors with no atom heavier than tellurium, r²SCAN's split-off energies were typically 5% under the measured ones (in Carrier and Wei, arXiv:cond-mat/0403409), while its gaps are usually too narrow, and its spin splittings have had only one test against measurement (Sakano et al., arXiv:1205.3005)."}, "notes": ["The bands, and so the gap, were made self-consistent with spin–orbit coupling, with no atom moved.", "Coordinates of k are in the reciprocal axes of the conventional cell."], "caution": "The crystal's structure or ground state is in some doubt; see the notes after the results.", "values": {"r²SCAN_gap_without_the_coupling_eV": 1.95, "r²SCAN_gap_with_the_coupling_eV": 1.95, "valence_top_at": "near k = (0.5, 0.42, −0.5)", "conduction_bottom_at": "near k = (0.5, 0.42, −0.5)", "valence_spin_splitting_meV": 0, "conduction_spin_splitting_meV": 0}, "structure": {"cell": {"a": 10.115, "b": 4.97, "c": 11.465, "beta": 100.44}, "sites": [["C", "2a", 0.0931, 0, 0.3998], ["C", "2a", 0.1081, 0.7001, 0.2107], ["C", "2a", 0.1382, 0.4863, 0.0217], ["C", "2a", 0.1491, 0.9156, 0.2927], ["C", "2a", 0.1781, 0.6829, 0.1071], ["C", "2a", 0.2002, 0.4657, 0.9232], ["C", "2a", 0.2028, 0.2003, 0.4587], ["C", "2a", 0.25, 0.0866, 0.2798], ["C", "2a", 0.2828, 0.8605, 0.0936], ["C", "2a", 0.3037, 0.6406, 0.9103], ["C", "2a", 0.3061, 0.2009, 0.6684], ["C", "2a", 0.3006, 0.0903, 0.5616], ["C", "2a", 0.3275, 0.0735, 0.182], ["C", "2a", 0.3454, 0.8365, 0.9955], ["C", "2a", 0.3854, 0.8568, 0.5389], ["H", "2a", 0.0301, 0.7712, 0.6827], ["H", "2a", 0.0579, 0.3508, 0.034], ["H", "2a", 0.0824, 0.8351, 0.4603], ["H", "2a", 0.1569, 0.3861, 0.4826], ["H", "2a", 0.1677, 0.3123, 0.8572], ["H", "2a", 0.2421, 0.3699, 0.6802], ["H", "2a", 0.324, 0.6848, 0.5031], ["H", "2a", 0.3534, 0.6253, 0.8346], ["H", "2a", 0.3733, 0.1209, 0.7453], ["H", "2a", 0.4267, 0.9729, 0.9865], ["H", "2a", 0.4511, 0.7957, 0.6206], ["H", "2a", 0.4484, 0.9068, 0.4738], ["O", "2a", 0.0361, 0.6192, 0.63], ["O", "2a", 0.0194, 0.5366, 0.2228], ["O", "2a", 0.2803, 0.2706, 0.364], ["O", "2a", 0.4207, 0.2269, 0.1776]], "relaxed_in": "r²SCAN+rVV10", "starting_structure": "a measured one from the Crystallography Open Database"}, "ground_state": {"method": "r²SCAN+rVV10", "program": "dft", "energy_above_hull_meV_per_atom": 253, "magnetic_order": "none"}, "notes_on_the_results": {"notes": ["Without the coupling, neither edge is a threefold level that lies clear of the other bands, so no split-off energy is given.", "Spins at the valence edge: the band's two branches lie within 1 meV of each other. The edge lies 0.105 Å⁻¹ from the zone-boundary point k = (0.5, 0.5, −0.5), where time reversal makes them meet, and 12 meV higher than the band there. That is more than the splitting, so the edge has been moved by something else, and no linear coefficient describes it.", "Spins at the conduction edge: the band's two branches lie within 1 meV of each other. The edge lies 0.105 Å⁻¹ from the zone-boundary point k = (0.5, 0.5, −0.5), where time reversal makes them meet, and 15 meV lower than the band there. That is more than the splitting, so the edge has been moved by something else, and no linear coefficient describes it.", "The remaining notes are on the crystal's structure and ground state.", "Its volume ends 7% smaller than in the measured structure from which it began. The calculation leaves out thermal and zero-point expansion.", "In our tests on crystals of molecules, so narrow a gap in r²SCAN+rVV10 was typically 25 to 40% narrower than HSE06's, which may itself be too narrow."]}, "run_times": {"this_property": ["r²SCAN single point, 2 runs (62 atoms): 13 s (18 k-points) and 19 s (72 k-points) on 16 vCPUs (Intel Xeon).", "r²SCAN single point with band energies, 3 runs (62 atoms, 18 k-points): from 21 s (bands at 23 k-points) to 36 s (bands at 38 k-points) on 16 vCPUs (Intel Xeon), summing to 91 s.", "r²SCAN+SOC single point with band energies (62 atoms, 18 k-points, with a search for the band edges over many further k-points): 3.5 min on 16 vCPUs (Intel Xeon).", "Together these used 88 vCPU-minutes."]}}